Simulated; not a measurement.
{"formula": "SrTiN2", "space_group": "P4/nmm", "property": "point defect", "of": {"defect": "La on Sr's site"}, "method": {"name": "HSE06 supercell at one k-point, with the atoms held where r²SCAN left them after a search in PBEsol, and corrected for its size", "program": "VASP 6.6.1, with our DFT code for the band gap and the permittivities, and pydefect 0.10.1 for the correction", "known_error": "Twenty donors' levels were 0.13 eV from measured ones on average, but the eight deeper than 0.1 eV were 0.3 off and the worst 1.2."}, "notes": ["Charges from +1 to −1 were calculated, in a supercell of 64 atoms whose images lie 10.9 Å apart. There, at one mean-value k-point, away from Γ, VASP relaxed ten defect structures with PBEsol, and then, with r²SCAN, the best at each charge that the defect held. A relaxation stops, often at its first step in the second functional, once it is predicted to gain under 4 meV more in the first or 8 meV in the second, and that gain is counted. One that runs out of steps may have up to 50 meV left. The size correction (after Kumagai and Oba) uses a static permittivity of 19 to 28 by axis.", "Only the nearest neighbours are listed, so longer bonds may be left out.", "A shallow level's depth isn't the hybrid's own, since the model takes its mass and permittivity from the study in r²SCAN.", "The remaining notes are on the crystal's structure and ground state.", "The gap in r²SCAN is typically 20 to 30% too narrow, by our tests."], "caution": "Some of these results are doubtful; see the notes after them.", "structure": {"origin_choice": 2, "cell": {"a": 3.879, "c": 7.706}, "sites": [["Sr", "2c", 0.25, 0.25, 0.3382], ["Ti", "2c", 0.25, 0.25, 0.9133], ["N", "2a", 0.75, 0.25, 0], ["N", "2c", 0.25, 0.25, 0.6765]], "relaxed_in": "r²SCAN", "starting_structure": "a calculated one from the Materials Project"}, "values": {"host_band_gap_eV": 1.96, "stable_charges": [1, 0], "further_charges_may_be_stable": true, "transition_levels": [{"charges": "+1/0", "above_valence_band_eV": 1.96, "below_conduction_band_eV": 0.0, "kind": "shallow donor"}]}, "ground_state": {"method": "r²SCAN", "program": "our DFT code", "energy_above_hull_meV_per_atom": 0, "magnetic_order": "none"}, "notes_on_the_results": {"notes": ["VASP then ran HSE06 on two of the defect's structures and on the perfect cell, with the atoms held. Those are the states that were stable in r²SCAN or might become so, with any other spin that lay lowest in PBEsol but that neither of the two could hold, and the hybrid hasn't tested any other charge. The valence-band top is the perfect cell's highest level, moved by r²SCAN's step from its k-point to the true top, and the gap of 2.0 eV is HSE06's by our DFT code.", "As the Fermi level rises through the gap, the defect's charge goes from +1 to 0. (+1/0) is shallow: no deeper state of its electron was found, and a hydrogen-like model with a calculated band mass of 0.32 free-electron masses binds it by under 0.01 eV. No negative state was found to be stable in the gap.", "Counting from the valence-band top, the study from r²SCAN's energies, in the same gap, has (+1/0) shallow, under 0.01 eV from the conduction-band bottom by a hydrogen-like model.", "At a charge of +1, it has 5 N at 2.47 to 2.65 Å, where Sr had 5 N at 2.61 to 2.75 Å.", "In HSE06 some of the charge is in a band at a charge of 0, so that state is left out.", "Where La has a partly filled d or f shell, its levels are less sure, since its structures and spins come from semilocal functionals, and a hybrid too can misplace such a shell. At a charge of −1 the extra electrons spread widely from each of the search's usual starting structures that settled in PBEsol, whose conduction band lies too low. So four distorted starting structures were relaxed again at a k-point where that band lies 0.54 eV higher. None gave a settled structure with those electrons localised in the gap. A DX centre isn't ruled out.", "These further numbers aren't settled. A state at a charge of 0 isn't counted, since some of the charge is in a band. If it is counted, then by HSE06's own states, at +1 and 0, (+1/0) lies 0.49 eV inside the conduction band. The energy of so spread an electron depends on the cell. At its one k-point, the perfect crystal's lowest empty level lies 0.72 eV above the conduction-band bottom, and the electron gains up to 0.14 eV by exchange with itself."]}, "run_times": {"this_property": ["Our DFT code, r²SCAN single point (8 atoms, 72 k-points): 4 s on 4 vCPUs (AMD EPYC).", "Our DFT code, HSE06 single point with band energies (8 atoms, 128 k-points, bands at 4 k-points): 36 s on 16 vCPUs (Intel Xeon).", "Our DFT code, r²SCAN single point with band energies (8 atoms, 216 k-points, bands at 4 k-points): 6 s on 4 vCPUs (Intel Xeon 6975P-C).", "Our DFT code, r²SCAN DFPT Γ-point phonons, permittivity and Born charges with their ground state (8 atoms, 192 k-points, further k-points of its own for the field's response): 53 s on 4 vCPUs (Intel Xeon 6975P-C).", "pydefect, finite-size charge corrections, 10 runs: 2 to 4 s each on 4 vCPUs, summing to 22 s.", "Its runs, timed or not, include those on the perfect crystal, and the semilocal search for the defect's structures."]}}